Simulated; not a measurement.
{"formula": "Fe4CuAl5", "space_group": "P4/mmm", "property": "magnetocrystalline anisotropy and orbital moments", "method": {"name": "r²SCAN with spin–orbit coupling, in the projected form, by second variation, summed by tetrahedra", "program": "dft", "known_error": "On 20 ferromagnetic metals in our tests, given their measured structures and orders, it had the measured easy direction for 16 and the anisotropy constant within a factor of two for 10, but another order can reverse its sign. r²SCAN has no unique form for spins that can tilt. On 60 random magnets with small cells, in the DFT code but with smearing, older PAW data and coarser k-meshes, the spin–orbit part in its multicollinear form, which we trust less, differed from the projected form's by a median of 21%, and had the other sign for 6. In the projected form, second variation came within 10% of self-consistent runs for 56 of the 58 of those that had both."}, "notes": ["The anisotropy is for 0 K, and includes the dipolar energy. We haven't tested the orbital moments against measurements.", "The remaining notes are on the crystal's structure and ground state.", "r²SCAN puts the magnetic metals Cr, Fe and Co too low in energy beside many of their compounds, so one that has been made can seem unstable, most of all where that element is among its competing phases.", "r²SCAN can give a metal moments that are too large, or that the real one lacks, and can choose the wrong order."], "caution": "The crystal's structure or ground state is in some doubt; see the notes after the results.", "structure": {"cell": {"a": 2.973, "c": 14.007}, "sites": [["Fe", "2g", 0, 0, 0.2032], ["Fe", "2g", 0, 0, 0.4052], ["Cu", "1a", 0, 0, 0], ["Al", "1d", 0.5, 0.5, 0.5], ["Al", "2h", 0.5, 0.5, 0.1071], ["Al", "2h", 0.5, 0.5, 0.3007]], "relaxed_in": "r²SCAN", "starting_structure": "a calculated one from the Alexandria database"}, "values": {"anisotropy_constant_MJ_per_m3": 0.38, "anisotropy_energy_meV_per_magnetic_atom": 0.073, "easy_axis": "c", "direction_is_clear_of_the_k_point_error": true, "orbital_moments_μB": {"spins along c": {"Fe1": 0.044, "Fe2": 0.049, "Cu": 0.002}, "spins along a": {"Fe1": 0.039, "Fe2": 0.054, "Cu": 0.003}}}, "ground_state": {"method": "r²SCAN", "program": "dft", "energy_above_hull_meV_per_atom": 40, "magnetic_order": "antiferromagnetic"}, "notes_on_the_results": {"notes": ["In the calculated order, spins are parallel out to 2.83 Å, and opposed in all of the Fe1–Fe1 pairs at 2.97 Å and in all of the Fe2–Fe2 pairs at 2.97 Å. An element's sites are numbered as they come in the structure. The real crystal's pattern can be another.", "Spin–orbit coupling is added to the collinear state by second variation. In r²SCAN the spin moments within atomic spheres are Fe1 ±1.69, Fe2 ±2.14 μB.", "The easy axis is c. Spins at right angles to it, along a, cost 0.073 meV per magnetic atom more, so K = 0.377 MJ/m³, to within about 0.022 from the k-points and how they are summed.", "In meV per magnetic atom, the energy along a less that along c is made of +0.046 from spin–orbit coupling in second variation with smearing, +0.000 from removing the smearing and +0.027 from the dipolar fields between the atoms (without a sample's shape). Half the change in each element's spin–orbit energy is Fe +0.040, Cu +0.001, Al +0.003. That splits what two elements cause together equally between them, and would add up to the first part if second order were exact.", "Orbital moments are means over a site's atoms, projected on orthogonalised (Löwdin) atomic orbitals, in second variation, and positive where parallel to the atom's spin.", "The dipolar part is summed over the spin density of the run without spin–orbit coupling. It leaves out each atom's field on itself, taking an atom to be all the points that lie nearest to it. With touching spheres as the atoms, it would be +0.024 meV per magnetic atom, in place of +0.027.", "In its projected form, r²SCAN sees the spin density only along the direction that is being tested, so a tilt of the spins away from that direction has no exchange field.", "The finest k-mesh has 1,944 points. The directions' energies are summed on it by tetrahedra, which have no smearing but converge more slowly with the k-mesh. The density, the spin and orbital moments and the elements' shares have a Gaussian smearing of 0.1 eV. The PAW data and the cutoff, of 561 eV, are the defaults of the DFT code.", "The remaining notes are on the crystal's structure and ground state.", "Another structure of this formula, one from Alexandria in space group P4/mmm too, with much the same sites but 4% larger in volume, lies 19 meV per atom below the crystal."]}, "run_times": {"this_property": ["r²SCAN single point (20 atoms, 243 k-points, spin-polarised): 64 s on 4 vCPUs (Intel Xeon).", "NumPy and SciPy, dipolar sum over the spin density: 25 s on 4 vCPUs (Intel Xeon).", "r²SCAN single point with force-theorem magnetic anisotropy, continued from the converged state (20 atoms, 243 k-points, 1,944-point k-mesh for the non-self-consistent bands, spin-polarised): 13 min on 4 vCPUs (Intel Xeon).", "Together these used 58 vCPU-minutes."]}}